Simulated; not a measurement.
{"formula": "Mn2Fe5AlB2", "space_group": "P4/mbm", "property": "orbital make-up of the electronic states", "method": {"name": "r²SCAN, with Löwdin's projections of the states", "program": "our DFT code", "known_error": "In our tests on 61 crystals, our DFT code and VASP agreed within 0.05 eV on a centre and 1 point on a share nine times in ten, but another choice of orbitals often changes a share by 10 to 60% of itself, and typically moves a centre by 0.1 eV, or by 0.3 for an early metal's d and 0.7 for a metal's p."}, "notes": ["Our DFT code projects the states on free atoms' orbitals, made orthogonal by Löwdin's method, and our own script averages over energy, so counts and shares are approximate.", "A shell's centre is the mean energy of the middle 80% of its filled states, over all its element's atoms, and its marks are the means around their 10% and 90% points. Its count includes its share of the bonds, so a formally empty shell has one too.", "Energies are from the Fermi level, and states are counted down to −12 eV, or −17 for Al 3p and B 2p. A shell may have gaps between its marks, so its centre is a mean and needn't be a level. Weight in a distant band can pull a mark far out, and the centre too.", "Densities of states are of both spins, and are converged to about 5%, except beside narrow peaks and in dips. Those at the Fermi level are averaged over about 0.1 eV, so beside a steep edge they take in its tail.", "The rest of the states lies in shells that aren't named, such as most elements' outer s, or in no orbital, as between the atoms. Most metals' empty p shells aren't projected on, so their neighbours' counts and shares take in part of that weight.", "The remaining notes are on the crystal's structure and ground state.", "r²SCAN puts the magnetic metals Cr, Fe and Co too low in energy beside many of their compounds, so one that has been made can seem unstable, most of all where that element is among its competing phases.", "r²SCAN can give a metal moments that are too large, or that the real one lacks, and can choose the wrong order."], "values": {"filled_shells": {"Mn 3d": {"electrons_per_atom": 5.5, "centre_eV": -3.11, "lower_mark_eV": -4.9, "upper_mark_eV": -1.4}, "Fe 3d": {"electrons_per_atom": 6.9, "centre_eV": -2.4, "lower_mark_eV": -4.8, "upper_mark_eV": -0.8}, "Al 3p": {"electrons_per_atom": 2.5, "centre_eV": -3.91, "lower_mark_eV": -7.4, "upper_mark_eV": -1.6}, "B 2p": {"electrons_per_atom": 2.8, "centre_eV": -4.55, "lower_mark_eV": -7.0, "upper_mark_eV": -2.0}}, "states_at_the_fermi_level_per_eV_per_atom": 0.18, "mean_states_per_eV_per_atom_in_ranges_from_the_fermi_level": {"−1.5 to 0 eV": 0.72, "−0.3 to 0 eV": 0.31, "0 to 0.3 eV": 0.18, "0 to 1.5 eV": 0.83}, "shares_at_the_fermi_level_percent": {"Fe 3d": 91, "Mn 3d": 3, "B 2p": 1, "the rest": 4}, "states_at_the_fermi_level_per_eV_per_atom_of_its_element": {"Mn 3d": 0.031, "Fe 3d": 0.32, "Al 3p": 0.005, "B 2p": 0.011}}, "structure": {"cell": {"a": 8.582, "c": 2.829}, "sites": [["Mn", "4g", 0.1756, 0.6756, 0], ["Fe", "2c", 0, 0.5, 0.5], ["Fe", "8j", 0.0685, 0.218, 0.5], ["Al", "2a", 0, 0, 0], ["B", "4g", 0.3766, 0.8766, 0]], "relaxed_in": "r²SCAN", "starting_structure": "a calculated one from the Alexandria database"}, "ground_state": {"method": "r²SCAN", "program": "our DFT code", "energy_above_hull_meV_per_atom": 152, "magnetic_order": "ferrimagnetic"}, "notes_on_the_results": {"notes": ["Within 1.5 eV of the Fermi level the density of states, per eV and atom and averaged over about 0.1 eV, is highest (1.44) at +1.20 eV. Within 1.5 eV of the Fermi level it is lowest (0.17) at +0.10 eV."]}, "run_times": {"this_property": ["Our DFT code, r²SCAN single point with density of states (20 atoms, 208 k-points, 1,472-point k-mesh for the density of states, spin-polarised): 69 s on 16 vCPUs (AMD EPYC)."]}}